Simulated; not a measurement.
{"formula": "Sr2RhO4", "space_group": "I4/mmm", "property": "phonon-limited electrical resistivity", "method": {"name": "An attempt at harmonic phonons and their coupling to each spin's electrons by linear response in PBEsol, without spin–orbit coupling", "program": "dft", "known_error": "It leaves out magnons and disorder of the spins, and in our tests it gave 0.24 to 0.79 times the measured resistivities of seven magnets that are ordered at 300 K, and Fe's current a polarisation of 21%, against 77% measured in a film (arXiv:2412.20531)."}, "notes": ["It's in PBEsol since we don't run r²SCAN's linear response on magnets.", "The remaining notes are on the crystal's structure and ground state.", "A real form can lie above another if it is made at high pressure or temperature. DFT can also misrank two forms, as r²SCAN puts rutile above anatase, and hcp Co above bcc.", "Without a U, r²SCAN can turn an insulating oxide or halide with moments into a metal.", "r²SCAN can give a metal moments that are too large, or that the real one lacks, and can choose the wrong order."], "caution": "The crystal's structure or ground state is in some doubt; see the notes after the results.", "structure": {"cell": {"a": 3.889, "c": 12.643}, "sites": [["Sr", "4e", 0, 0, 0.3545], ["Rh", "2a", 0, 0, 0], ["O", "4c", 0, 0.5, 0], ["O", "4e", 0, 0, 0.162]], "relaxed_in": "r²SCAN", "starting_structure": "a calculated one from the Materials Project"}, "values": {"resistivity_300K_microohm_cm": null}, "ground_state": {"method": "r²SCAN", "program": "dft", "energy_above_hull_meV_per_atom": 12, "magnetic_order": "ferromagnetic", "kind_of_order_is_decided_in_this_method": false}, "notes_on_the_results": {"notes": ["No value is given. Its moments change by 25% with the smearing and k-points of the linear response, so they are too fragile for it. For the linear response, the crystal was first relaxed again in PBEsol, where its volume is 2.0% smaller. The moments within its atoms' spheres are 13% below the ground state's, and its net moment is 1.00 μB per formula unit, against the ground state's 1.11.", "The remaining notes are on the crystal's structure and ground state.", "The crystal lies 12 meV per atom above another structure of this formula, one from the Materials Project in space group I4_1/acd.", "The magnetic order is undecided, since the lowest states are too close to rank with confidence.", "The ground state leaves out spin–orbit coupling, which is strong on Rh, and can change or remove the moments, and with them the order and any gap."]}, "run_times": {"this_property": ["PBEsol single point, 2 runs (7 atoms, spin-polarised): 4 s (100 k-points) and 18 s (972 k-points) on 4 vCPUs (Intel Xeon).", "PBEsol relaxation (7 atoms, 400 k-points, spin-polarised, 6 steps): 20 s on 4 vCPUs (Intel Xeon).", "PBEsol DFPT electron–phonon coupling with its ground state and Boltzmann resistivity, stopped early after an imaginary phonon (7 atoms, 9×9×9 k-mesh, 3×3×3 q-mesh, spin-polarised): 5.2 min on 60 vCPUs (Intel Xeon).", "Together these used 5.2 vCPU-hours."]}}